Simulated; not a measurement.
{"formula": "Te2O5", "space_group": "P2_1", "property": "point defect", "of": {"defect": "F on O's site", "site": ["O", "2a", 0.1223, 0.3467, 0.4885]}, "method": {"name": "HSE06 supercell at one k-point, with the atoms held where r²SCAN left them after a search in PBEsol, and corrected for its size", "program": "VASP 6.6.1, with our DFT code for the band gap and the permittivities, and pydefect 0.10.1 for the correction", "known_error": "Twenty donors' levels were 0.13 eV from measured ones on average, but the eight deeper than 0.1 eV were 0.3 off and the worst 1.2."}, "notes": ["Charges from +1 to −1 were calculated, in a supercell of 56 atoms whose images lie 9.5 Å apart. There, at one mean-value k-point, away from Γ, VASP relaxed eleven defect structures with PBEsol, and then, with r²SCAN, the best at each charge that the defect held. A relaxation stops, often at its first step in the second functional, once it is predicted to gain under 4 meV more in the first or 8 meV in the second, and that gain is counted. One that runs out of steps may have up to 50 meV left. The size correction (after Kumagai and Oba) uses a static permittivity of 8.6 to 18.9 by axis. Of three sites it is on the one that is lowest at a charge of +1, by 0.60 and 0.69 eV in PBEsol. Its other charges were started only there, and on another site its levels may differ. Of the five sites that O has, only three were calculated.", "Only the nearest neighbours are listed, so longer bonds may be left out.", "The remaining notes are on the crystal's structure and ground state.", "The gap in r²SCAN is typically 20 to 30% too narrow, by our tests."], "caution": "Some of these results are doubtful; see the notes after them.", "structure": {"cell": {"a": 5.411, "b": 4.73, "c": 8.029, "beta": 103.83}, "sites": [["Te", "2a", 0.1378, 0, 0.3785], ["Te", "2a", 0.2562, 0.3866, 0.0106], ["O", "2a", 0.0336, 0.6477, 0.0966], ["O", "2a", 0.1223, 0.3467, 0.4885], ["O", "2a", 0.1676, 0.5798, 0.7932], ["O", "2a", 0.333, 0.2078, 0.2238], ["O", "2a", 0.4692, 0.1464, 0.9085]], "relaxed_in": "r²SCAN", "starting_structure": "a measured one from the Crystallography Open Database"}, "values": {"host_band_gap_eV": 3.17, "stable_charges": [1, -1], "transition_levels": [{"charges": "+1/-1", "above_valence_band_eV": 2.55, "below_conduction_band_eV": 0.62}]}, "ground_state": {"method": "r²SCAN", "program": "our DFT code", "energy_above_hull_meV_per_atom": 0, "magnetic_order": "none"}, "notes_on_the_results": {"notes": ["VASP then ran HSE06 on two of the defect's structures and on the perfect cell, with the atoms held. Those are the states that were stable in r²SCAN or might become so, and the hybrid hasn't tested any other charge. The valence-band top is the perfect cell's highest level, moved by r²SCAN's step from its k-point to the true top, and the gap of 3.2 eV is HSE06's by our DFT code. These values leave out spin–orbit coupling, which hardly changes the ground state's gap.", "As the Fermi level rises through the gap, the defect's charge goes from +1 to −1. (+1/−1) lies 2.55 eV above the valence-band top and 0.62 eV below the conduction-band bottom. It takes more than one electron at once (negative U), and there the charge 0 lies 0.53 eV higher by a hydrogen-like estimate.", "Counting from the valence-band top, the study from r²SCAN's energies, in the same gap, has (+1/−1) at 2.60 eV.", "At a charge of +1, it has 1 Te at 1.97 Å, where O had 2 Te at 1.87 to 2.09 Å, and lies 0.3 Å off the site. At a charge of −1, it has 1 Te at 1.94 Å, where O had 2 Te at 1.87 to 2.09 Å, and lies 0.6 Å off the site, and one O atom has moved 0.7 Å off its site.", "HSE06 often makes so wide a gap too narrow, by a few tenths of an eV or, in the widest, by over 2 eV, so levels may lie further from one edge or both than is given, and one just inside the true gap may be missed."]}, "run_times": {"this_property": ["Our DFT code, r²SCAN single point (14 atoms, 48 k-points): 6 s on 4 vCPUs (AMD EPYC).", "Our DFT code, HSE06 single point with band energies (14 atoms, 48 k-points, bands at 2 k-points): 53 s on 16 vCPUs (AMD EPYC).", "Our DFT code, r²SCAN single point with band energies (14 atoms, 90 k-points, bands at 4 k-points): 9 s on 4 vCPUs (AMD EPYC).", "Our DFT code, r²SCAN DFPT Γ-point phonons, permittivity and Born charges with their ground state (14 atoms, 80 k-points, 80-point k-mesh for the density and further k-points of its own for the field's response): 26 s on 16 vCPUs (AMD EPYC).", "pydefect, finite-size charge corrections, 12 runs: 2 s each on 4 vCPUs, summing to 24 s.", "Its runs, timed or not, include those on the perfect crystal, and the semilocal search for the defect's structures."]}}